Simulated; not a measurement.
{"formula": "Ca8Ga2Sn", "space_group": "C2/m", "property": "Bader charges", "method": {"name": "r²SCAN, with Bader's analysis of the density", "program": "our DFT code", "known_error": "In our tests on over 100 crystals, our DFT code's and VASP's mean charges of an element differed by 0.01 e in the median, and by about 0.3 e at most, in perchlorates, where our DFT code's match a calculation with all the electrons."}, "notes": ["Sites are numbered by element in the order of the structure's list, and are given only where an element's atoms differ by 0.05 e or more.", "A Bader charge is not an oxidation state: in a salt it's usually smaller, and in an alloy it also counts how the atoms share the space.", "Our own script averages the atoms' charges, and gives any maximum of the density on a bond between two like atoms of a non-metal or metalloid to those atoms.", "The values leave out spin–orbit coupling."], "caution": "Some of these results are doubtful; see the notes after them.", "values": {"mean_charges_e": null}, "structure": {"cell": {"a": 18.641, "b": 5.278, "c": 7.552, "beta": 111}, "sites": [["Ca", "4i", 0.0983, 0, 0.4562], ["Ca", "4i", 0.1721, 0, 0.9591], ["Ca", "4i", 0.3, 0, 0.6926], ["Ca", "4i", 0.4702, 0, 0.2192], ["Ga", "4i", 0.3204, 0, 0.3091], ["Sn", "2a", 0, 0, 0]], "relaxed_in": "r²SCAN", "starting_structure": "a calculated one from the Alexandria database"}, "ground_state": {"method": "r²SCAN", "program": "our DFT code", "energy_above_hull_meV_per_atom": 30, "magnetic_order": "ferromagnetic", "kind_of_order_is_decided_in_this_method": false}, "notes_on_the_results": {"notes": ["A run for this analysis departs from the ground state's: a moment differs by 0.83 μB. So one of the two isn't converged, or they are in different states. For that reason its figures, which follow, don't count as the crystal's values.", "Bader charges, in e, as each element's mean: Ca +1.16, Ga −3.10 and Sn −3.05.", "Where an element's atoms differ, their charges by site are: Ca1 +1.00, Ca2 +1.23, Ca3 +1.17 and Ca4 +1.23.", "The atoms' regions have mean volumes, in Å³, of: Ca 19.4, Ga 61.0 and Sn 69.3.", "The remaining notes are on the crystal's structure and ground state.", "The magnetic order is undecided, since a rougher run with opposed spins, which are slight within the atomic spheres, ended near or below parallel spins and wasn't followed up. DFT often gives a metal weak moments that the real one lacks, so this one's may not be real."]}, "run_times": {"this_property": ["Our DFT code, r²SCAN single point with Bader charges, 2 runs (11 atoms, 315 k-points, spin-polarised): 2.3 to 4.1 min each on 16 vCPUs (AMD EPYC)."]}}